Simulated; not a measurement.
{"formula": "Tl5UTe4", "space_group": "C2/m", "property": "magnetic ground state among collinear orders", "method": {"name": "r²SCAN+rVV10", "program": "dft", "known_error": "On compounds of Ce, Yb and the actinides in our tests, it told rightly whether a magnet has a net moment or is an antiferromagnet in 29 of 41, and gave moments to 30 of 43 that have no magnetic order. Its competing phases and elements may have used any of our builds. Put on one zero, their energies agreed within 0.13 meV per atom in nine of ten, but about one magnetic run in fifty ended in another state."}, "notes": ["The moments are spins alone, and a site's is that within a sphere whose radius is about 0.4 of its atom's shortest bond.", "A label such as Te2 counts that element's sites, in the structure's order.", "The values with spin–orbit coupling rest on a further run, with no atom moved and the spins started along c. All the others leave it out. A small change in an actinide's spin doesn't show that the coupling matters little.", "A partly filled 5f shell has several states in r²SCAN, and a calculation can end in one that is up to 0.1 eV per atom above the lowest, with another gap and another ranking of the magnetic orders. In our tests, r²SCAN's volumes for metals with moments on uranium ran from 4% too small to 7% too large.", "The moments on uranium are the spins alone, without the orbital moment, which opposes the spin and is usually as large or larger. The real moments on uranium, and their order, may be quite different, and in many such metals they vanish.", "The fillings of the 5f orbitals in these states weren't compared, so some of the difference between them may not be a coupling of the spins.", "DFT can miss strong correlation in the 5f bands of uranium, so the real states at the Fermi level may be quite different.", "r²SCAN+rVV10 can give a metal moments that are too large, or that the real one lacks, and can choose the wrong order."], "caution": "Some of these results are doubtful; see the notes after them.", "values": {"magnetic_order": "antiferromagnetic", "net_moment_μB_per_formula_unit": 0.0, "site_moments_μB": {"U": [2.61, -2.61], "Te2": [0.05, -0.05]}, "with_spin_orbit": {"sizes_of_spin_moments_μB": {"U": 2.42}}, "without_it_on_the_same_k_points": {"sizes_of_spin_moments_μB": {"U": 2.61}}}, "structure": {"cell": {"a": 18.084, "b": 4.564, "c": 9.093, "beta": 113.69}, "sites": [["Tl", "2a", 0, 0, 0], ["Tl", "4i", 0.2592, 0, 0.3706], ["Tl", "4i", 0.3645, 0, 1.0069], ["U", "2c", 0, 0, 0.5], ["Te", "4i", 0.1702, 0, 0.7836], ["Te", "4i", 0.4405, 0, 0.6671]], "relaxed_in": "r²SCAN+rVV10", "starting_structure": "a calculated one from the Alexandria database"}, "ground_state": {"method": "r²SCAN+rVV10", "program": "dft", "energy_above_hull_meV_per_atom": 32}, "notes_on_the_results": {"notes": ["By their coarse meshes of k-points, the list's energies can be several meV off.", "Spins are parallel out to 4.56 Å, and opposed in all of the U–U pairs at 9.09 Å and in none at 9.13 Å.", "This is the lowest state found from 11 collinear starts. The list's distances and energies, per U, are from rougher runs with fewer k-points, on the structure relaxed from parallel spins. With the two compared states relaxed and with the full k-points, this state lies 23 meV per U below parallel spins. The list leaves out further states, from −5.5 up.", "The list's differences are far larger than the final runs', so its states probably have other fillings of the orbitals, and those differences aren't couplings of the spins.", "Spin–orbit coupling takes the ground state's density of states at the Fermi level from 0.18 to 0.22 per eV per atom."]}}